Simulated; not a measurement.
{"what": "Modifying a surface, as before an etch: O replaced by 2 F, on a rearranged form of bare anatase TiO₂(001)", "coverage": "14 exchanges in the cell, which is 10.9 per nm², or 14/9 for each (1×1) cell of the unreconstructed face", "series": "The coverage changes, through 1, 2, 4, 7, 9 and 14 in the cell.", "method": "Plane-wave PAW DFT in our DFT code, with a smooth cutoff centred on 570 eV, a Γ-centred 2×2 mesh, a dipole correction, and Gaussian smearing of 0.02 eV, extrapolated to zero. Slabs and gases were relaxed in r²SCAN+rVV10. RPBE, rev-vdW-DF2 and HSE06 are single points on the r²SCAN+rVV10 structures and lattice, and of those only rev-vdW-DF2 has dispersion. The cell keeps the untreated lattice, so a modified layer can be strained. Energies have no zero-point, thermal or spin–orbit terms, and none is a barrier. Each slab's energy had a search for lower electronic states, spin-polarised ones included (a lighter one in HSE06). Each gas is the lowest of a few shapes, in each functional's own lowest spin, which needn't be the measured ground state.", "starting_surface": "Ti₃₆O₇₂, over 128.3 Å². The slab was cut from the bulk crystal, with 4 trilayers, of which the lowest 2 are held. Its back is bare and relaxed. This slab is the plain cut, which leaves out any reconstruction of the real clean face. An adsorbate can open its strained Ti–O–Ti bridges. All that, and any count in its name, describes the surface as it was first made. A further search with nothing added, on learned potentials and then in DFT, found a rearranged form, which is the start here. Its energy against the first, in eV a cell, is -0.79 in r²SCAN+rVV10, -2.06 in RPBE and -0.95 in rev-vdW-DF2. Back bonds broken: 8 Ti–O. New ones: 3 Ti–O. Atoms other than H, N, O, S and halogens that lie over 1.2 Å from the first places that they best match: 2 Ti (up to 2.6 Å). Its top, from which heights count, lies 1.7 Å above the first form's. A real surface needn't have this form.", "search": "Basin hopping with short anneals, on the learned potentials PET-MAD-XS and PET-MAD-S (1.6), which have no spin, tried 15,416 structures, with the added atoms on the surface, in its bonds and beneath it. From the lowest, 200 more were tried on another learned potential. The lowest from a search that began on the surface as it was first made was a start and a candidate too. The lowest structures at a neighbouring coverage (after a further search) were also tried here, first on a learned potential. The surface's own atoms could move, but none was added or lost beyond the exchange, which fixes only the net composition. A structure didn't count if a molecule had come off, if two like added atoms had bonded, if one lay among the held atoms, or if it stood over 6 Å above the starting top. DFT calculated 19 of them and relaxed 9, with PET-MAD-S choosing the optimiser's steps. The lowest in this cell needn't be the real surface's form, nor one that it can reach.", "known_errors": "This surface's values haven't been checked against measurements. On elemental metals, r²SCAN+rVV10 overbound 14 measured adatoms by a mean 12% of their bonds (0.41 eV), and RPBE erred by 5%. Against nine measured enthalpies of reactions among main-group gases, the bare electronic energies were off by a mean 2% (0.16 eV) in r²SCAN+rVV10, 8% in RPBE, 5% in rev-vdW-DF2 and 2% in HSE06. Against four of tungsten's fluorides, which also lack spin–orbit coupling, r²SCAN+rVV10 overbound by a mean 7% (0.9 eV). Removal energies haven't been checked against measurements, and aren't etch rates. They can jump by several eV between coverages, with how well the hole heals. Of about 1,600 whose remaining atoms another calculation also reached, a fifth were over 10% lower with the rest in its lowest known form. RPBE's removal energies can be far below the others'. In one test each on Si, TiN and HfO₂, relaxing the slabs in RPBE at its own volume raised them by 1, 5 and 19% (up to 0.65 eV), which closed under a fifth of that difference. A second search, twice as hard and from another seed, ended over 0.05 eV a cell above or below the first in 3 of 78 plain overlayers, and in 33 of 76 rebuilt layers. Those 33 differed by a median 3% of the mean reaction energy (0.04 eV), and four by over 10%. On the same structures and one k-point, VASP differed from our DFT code by a mean 0.7% in both 173 reaction energies (0.01 eV) and 100 removal energies (0.03 eV). Lower structures can still have been missed. A rebuilt layer's shift of levels depends on the structure that its search ended in, which all the methods share. In 76 such layers a second search moved it by a mean 22% (0.24 eV) in r²SCAN+rVV10, and by up to 2 eV, with a change of sign. It moved 78 plain overlayers' shifts by a mean 4%, and seven of those by 0.05 to 0.5 eV.", "lowest_structure_in_r²SCAN+rVV10": "Back bonds broken in the cell, besides those of the atoms that were exchanged: 0. Added atoms that lie beneath a neighbour: 10. Atoms other than H, N, O, S and halogens that lie over 1.2 Å from the starting places that they best match: 2 Ti (up to 3.6 Å; 1 lifted by over 1.5 Å, and at most 2.3).", "reaction_energies_eV (negative is downhill)": [{"reaction": "O(surface) + 2 HF(g) → 2 F(surface) + H₂O(g)", "mean_from_the_starting_surface": {"r²SCAN+rVV10": -1.49, "RPBE": -1.01, "rev-vdW-DF2": -1.27, "HSE06": -1.24}, "methods_on_its_sign": "they agree", "mean_from_9_to_14_in_the_cell": {"r²SCAN+rVV10": -0.84, "RPBE": -0.75, "rev-vdW-DF2": -0.72, "HSE06": -0.71}}, {"reaction": "O(surface) + F₂(g) → 2 F(surface) + 1/2 O₂(g)", "mean_from_the_starting_surface": {"r²SCAN+rVV10": -4.63, "RPBE": -4.04, "rev-vdW-DF2": -4.26, "HSE06": -4.44}, "methods_on_its_sign": "they agree"}], "taking_off_an_atom": {"about": "The energy to take one atom of the surface into the gas, alone or with ligands from within 5 Å. PET-MAD-S ranked up to 12 unlike atoms that have enough within that reach, mostly with only their own and the nearest others, and DFT relaxed what the easiest of those left behind. That had no further search, so each value is an upper bound on its reaction's energy in this cell. A lone atom was taken from a modified site. Bonds and moves are net changes, since a like atom can drop into the hole. Only these products were tried.", "from_this_surface": [{"leaves_as": "TiF₄(g)", "its_unpaired_electrons_in_r²SCAN+rVV10": 0, "energy_eV": {"r²SCAN+rVV10": 1.53, "RPBE": 0.17, "rev-vdW-DF2": 1.07, "HSE06": 0.95}, "methods_on_the_sign": "they agree", "bonds_cut": {"Ti–F": 4}, "net_bonds_gained_by_the_rest": {"Ti–O": 1}, "its_ligands": "It had 4 of its 4 ligands, but by the net change it left 1 of those behind, and took 1 from other atoms.", "atoms_tried": 9, "largest_move_of_the_rest_Å": 1.28}]}, "the_modified_layer": {"about": "All in r²SCAN+rVV10, as means over each group. For the surface's own atoms, two numbers are the values before and after the modification. Bonds are judged by distance. A back bond joins two of the starting surface's atoms, other than H and terminal groups, and counts as broken once it's 25% longer or another atom has gone into it. ICOHP (more negative for a stronger covalent bond, and not a bond energy) and the bond order ICOBI come from our DFT code's own, still provisional projection, and compare only between bonds of the same elements. Bader's charges are left out where their basins are in doubt. Löwdin's depend on the projection, and show only trends.", "added_atoms": [{"atoms": "13 F, bonded to 1 Ti", "height_over_those_Å": 0.92, "Bader_charge_e": -0.57, "Löwdin_charge_e": -0.35, "F–Ti": {"length_Å": 1.741, "ICOHP_eV": -6.55, "ICOBI": 1.0}}, {"atoms": "9 F, bonded to 2 Ti, with at least one of those over 0.6 Å above it", "height_over_those_Å": 0.02, "Bader_charge_e": -0.71, "Löwdin_charge_e": -0.47, "F–Ti": {"length_Å": 1.989, "range_Å": [1.86, 2.15], "ICOHP_eV": -3.3, "ICOBI": 0.4}}, {"atoms": "5 F, bonded to 2 Ti", "height_over_those_Å": -0.09, "Bader_charge_e": -0.72, "Löwdin_charge_e": -0.47, "F–Ti": {"length_Å": 1.971, "range_Å": [1.88, 2.14], "ICOHP_eV": -3.36, "ICOBI": 0.39}}, {"atoms": "1 F, bonded to 3 Ti, with at least one of those over 0.6 Å above it", "height_over_those_Å": -0.55, "Bader_charge_e": -0.77, "Löwdin_charge_e": -0.51, "F–Ti": {"length_Å": 2.107, "range_Å": [2.04, 2.23], "ICOHP_eV": -2.27, "ICOBI": 0.24}}], "lowest_and_highest_added_atom_over_the_starting_top_Å": [-4.74, 2.2], "mean_distance_to_the_nearest_like_added_atom_Å": {"F": 2.59}, "the_surface's_atoms": [{"atoms": "2 Ti, bonded to 1 F of the added atoms", "rise_Å": -0.01, "Bader_charge_e": [2.37, 2.37], "change_of_Löwdin_charge_e": 0.01, "back_bonds_an_atom": {"before": 6.0, "kept": 5.0, "lost_in_the_exchange": 1.0}, "kept_back_bonds": {"to": "O", "length_Å": [1.948, 1.921], "ICOHP_eV": [-4.19, -4.59], "ICOBI": [0.61, 0.68]}}, {"atoms": "3 Ti, bonded to 2 F of the added atoms", "rise_Å": 0.04, "Bader_charge_e": [2.33, 2.41], "change_of_Löwdin_charge_e": 0.08, "back_bonds_an_atom": {"before": 5.3, "kept": 4.0, "lost_in_the_exchange": 1.3}, "kept_back_bonds": {"to": "O", "length_Å": [1.936, 1.922], "ICOHP_eV": [-4.41, -4.62], "ICOBI": [0.652, 0.694]}}, {"atoms": "5 Ti, bonded to 3 F of the added atoms", "rise_Å": 0.02, "Bader_charge_e": [2.31, 2.45], "change_of_Löwdin_charge_e": 0.13, "back_bonds_an_atom": {"before": 5.0, "kept": 3.0, "lost_in_the_exchange": 2.0}, "kept_back_bonds": {"to": "O", "length_Å": [1.946, 1.963], "ICOHP_eV": [-4.1, -4.02], "ICOBI": [0.601, 0.609]}}, {"atoms": "1 Ti, bonded to 4 F of the added atoms", "rise_Å": 0.13, "Bader_charge_e": [2.32, 2.45], "change_of_Löwdin_charge_e": 0.14, "back_bonds_an_atom": {"before": 5.0, "kept": 2.0, "lost_in_the_exchange": 3.0}, "kept_back_bonds": {"to": "O", "length_Å": [1.927, 1.957], "ICOHP_eV": [-4.32, -4.1], "ICOBI": [0.625, 0.615]}}, {"atoms": "1 Ti, bonded to 5 F of the added atoms", "rise_Å": 0.53, "Bader_charge_e": [2.25, 2.46], "change_of_Löwdin_charge_e": 0.18, "back_bonds_an_atom": {"before": 4.0, "kept": 1.0, "lost_in_the_exchange": 3.0}, "kept_back_bonds": {"to": "O", "length_Å": [1.812, 1.823], "ICOHP_eV": [-6.56, -5.77], "ICOBI": [1.199, 0.908]}}, {"atoms": "1 Ti, bonded to 6 F of the added atoms", "rise_Å": 0.28, "Bader_charge_e": [2.26, 2.51], "change_of_Löwdin_charge_e": 0.24, "back_bonds_an_atom": {"before": 4.0, "kept": 0.0, "lost_in_the_exchange": 4.0}}, {"atoms": "1 lifted Ti, bonded to 6 F of the added atoms", "rise_Å": 2.32, "Bader_charge_e": [2.26, 2.48], "change_of_Löwdin_charge_e": 0.22, "back_bonds_an_atom": {"before": 4.0, "kept": 0.0, "lost_in_the_exchange": 4.0}}], "broken_back_bonds_in_the_cell": 0}, "levels_eV": {"about": "The edges are the highest filled and lowest empty levels on the mesh, from the vacuum over the top face. The whole slab's are often states of its untreated back, so the upper half's take only levels with a third or more of their weight above about the starting slab's middle, and can jump by 1 eV or more as a level crosses that share. They are a thin slab's, which may be surface states, and aren't the bulk's ionisation energy or electron affinity.", "edges": {"r²SCAN+rVV10": {"before": {"whole_slab": [-7.1, -4.71], "upper_half": [-7.31, -4.43]}, "after": {"whole_slab": [-9.17, -6.84], "upper_half": [-9.77, -6.84]}}, "HSE06": {"before": {"whole_slab": [-7.83, -4.29], "upper_half": [-8.03, -4.0]}, "after": {"whole_slab": [-10.07, -6.6], "upper_half": [-10.61, -6.6]}}}, "rise_of_the_vacuum_level_over_the_held_atoms'_potential": {"r²SCAN+rVV10": 2.07, "RPBE": 1.96, "rev-vdW-DF2": 1.92, "HSE06": 2.24}}, "other_structures": {"others_that_r²SCAN+rVV10_relaxed_to_within_0.01_to_0.2_eV_a_cell": 2}, "structure": {"about": "Relaxed in r²SCAN+rVV10, in Cartesian Å, and without its 27 deepest atoms.", "cell": [[11.325, 0.0, 0.0], [0.0, 11.325, 0.0], [0.0, 0.0, 28.0]], "added": ["F 10.74 1.90 14.05", "F 8.08 1.91 14.03", "F 9.41 11.10 12.96", "F 9.42 3.46 12.24", "F 5.10 5.73 11.65", "F 2.47 5.77 11.64", "F 10.77 5.70 11.61", "F 8.15 5.75 11.56", "F 7.53 9.30 11.49", "F 3.78 1.45 11.48", "F 3.82 9.54 11.47", "F 11.28 9.32 11.46", "F 10.84 1.48 11.45", "F 8.00 1.47 11.43", "F 10.91 3.59 10.00", "F 7.98 3.60 9.99", "F 3.79 7.46 9.87", "F 0.11 11.19 9.60", "F 0.03 7.42 9.55", "F 7.44 11.18 9.55", "F 7.52 7.45 9.51", "F 3.78 11.25 9.47", "F 9.50 5.56 9.19", "F 2.21 5.59 9.06", "F 5.30 5.59 9.06", "F 7.55 9.40 7.55", "F 0.01 5.59 7.44", "F 3.76 5.68 7.11"], "others": ["Ti 9.42 1.52 12.99", "Ti 9.46 4.80 10.95", "Ti 3.79 5.55 10.52", "O 3.76 3.77 10.15", "Ti 3.77 2.03 9.83", "Ti 7.54 9.20 9.77", "Ti 3.77 9.39 9.74", "Ti 11.33 9.17 9.73", "Ti 11.31 1.76 9.63", "Ti 7.56 1.78 9.62", "O 1.84 1.92 9.34", "O 5.71 1.93 9.33", "O 1.91 9.31 9.26", "O 9.41 9.36 9.22", "O 5.66 9.33 9.21", "O 9.44 1.59 9.17", "O 3.77 1.92 7.72", "O 0.01 1.87 7.68", "O 7.54 1.90 7.68", "O 0.01 9.40 7.60", "O 3.75 9.31 7.59", "O 7.55 5.56 7.44", "Ti 1.93 1.87 7.30", "Ti 5.62 1.87 7.29", "Ti 1.89 9.41 7.27", "Ti 9.57 9.41 7.27", "Ti 9.44 1.85 7.26", "Ti 5.52 9.40 7.26", "Ti 5.78 5.63 7.25", "Ti 9.31 5.63 7.24", "Ti 1.88 5.64 7.23", "O 5.64 11.29 6.88", "O 1.91 11.29 6.88", "O 9.44 7.51 6.87", "O 9.48 3.73 6.87", "O 1.87 3.75 6.87", "O 1.83 7.50 6.86", "O 5.71 7.52 6.86", "O 5.62 3.73 6.85", "O 9.42 11.27 6.85", "O 1.88 1.84 5.29", "O 1.88 5.61 5.29", "O 1.88 9.39 5.29", "O 5.66 1.84 5.29", "O 5.66 5.61 5.29", "O 5.66 9.39 5.29", "O 9.43 1.84 5.29", "O 9.43 5.61 5.29", "O 9.43 9.39 5.29", "Ti 1.88 11.31 4.87", "Ti 1.88 3.76 4.87", "Ti 1.88 7.54 4.87", "Ti 5.66 11.31 4.87", "Ti 5.66 3.76 4.87", "Ti 5.66 7.54 4.87", "Ti 9.43 11.31 4.87", "Ti 9.43 3.76 4.87", "Ti 9.43 7.54 4.87", "O 11.32 11.19 4.48", "O 11.32 3.64 4.48", "O 11.32 7.41 4.48", "O 3.77 11.19 4.48", "O 3.77 3.64 4.48", "O 3.77 7.41 4.48", "O 7.54 11.19 4.48", "O 7.54 3.64 4.48", "O 7.54 7.41 4.48"]}, "beyond_DFT": {"method": "The RPA is exact exchange and the random-phase approximation's correlation on PBEsol's orbitals, in our DFT code, as single points without spin on the r²SCAN+rVV10 structures, and rSE adds renormalised single excitations. The slabs have one shifted k-point, or 2×2 where that needed a large correction, and 10 Å or more of vacuum, and the response a cutoff of 200 eV, with our DFT code's own corrections for the mesh and that cutoff. A 2×2 mesh moved three such energies by at most 2%, and six with large corrections by 1 to 22% (about 0.02 eV at most). 400 eV moved three on Si(100) by about 1%. These values haven't been checked against measurements.", "k_mesh": "1×1", "reaction": "O(surface) + 2 HF(g) → 2 F(surface) + H₂O(g)", "mean_from_the_starting_surface_eV": {"RPA": -1.16, "RPA+rSE": -1.62}, "doubts": ["rSE may overbind on a metal with an empty d shell: against 13 measured adsorptions on TiO₂ it did so by a mean 29% (0.23 eV), where the plain RPA erred by 8%."]}, "run_times": ["r²SCAN+rVV10 relaxation of the starting surface in our DFT code, with other functionals' single points, 2 runs (108 atoms): 575 to 1,186 s each on 16 vCPUs (AMD EPYC, AMD EPYC 9755).", "r²SCAN+rVV10 relaxations of a gas in our DFT code, with other functionals' single points, 5 runs (2 to 5 atoms): 143 to 1,851 s each on 8 vCPUs (AMD EPYC).", "relaxations with the treatment undone, on the learned potential PET-MAD-S (1.6): 269 s on 16 vCPUs (AMD EPYC 9755).", "HSE06 single points in our DFT code, from r²SCAN+rVV10's states, 2 runs (108 to 122 atoms): 47 to 93 s each on one H100.", "basin hopping on the learned potentials PET-MAD-XS and PET-MAD-S (1.6), 3 runs (122 atoms): 2,875 to 7,380 s each on 16 vCPUs (AMD EPYC, Intel Xeon).", "random changes to structures, with no calculation: 9 s on 4 vCPUs (AMD EPYC).", "relaxations with a learned potential, and not DFT, 2 runs (122 atoms): 3 to 33 s each on one shared H100.", "r²SCAN+rVV10 relaxations of a coverage's candidates in our DFT code, with other functionals' single points (122 atoms): 5,026 s on 16 vCPUs (Intel Xeon Platinum 8488C).", "r²SCAN+rVV10 relaxations of the surfaces that products leave behind, in our DFT code, with other functionals' single points (117 atoms): 1,320 s on 16 vCPUs (AMD EPYC 9755).", "the RPA on PBEsol's orbitals, in our DFT code, 3 runs (3 to 122 atoms): 14 to 74 s each on one H100.", "the RPA on PBEsol's orbitals, in our DFT code (2 atoms): 10 s on one H200."]}